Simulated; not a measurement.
{"formula": "PdBiSb", "space_group": "P4/nmm", "property": "band gap", "method": {"name": "HSE06, without phonons or spin–orbit coupling, but for the values that name the coupling", "program": "dft", "known_error": "In our tests HSE06 closed several narrow gaps, of up to 0.3 eV, and an optical one of 0.75 eV. A zero can also be false where the real crystal has a lower symmetry."}, "caution": "The crystal's structure or ground state is in some doubt; see the notes after the results.", "values": {"band_gap_eV": 0.0, "band_gap_with_spin_orbit_eV": 0.0}, "structure": {"origin_choice": 2, "cell": {"a": 4.722, "c": 6.652}, "sites": [["Pd", "2c", 0.25, 0.25, 0.2734], ["Bi", "2a", 0.75, 0.25, 0], ["Sb", "2b", 0.75, 0.25, 0.5]], "relaxed_in": "r²SCAN+rVV10", "starting_structure": "a calculated one from the Alexandria database"}, "ground_state": {"method": "r²SCAN+rVV10", "program": "dft", "energy_above_hull_meV_per_atom": 53, "band_gap_eV": 0.0, "band_gap_with_spin_orbit_eV": 0.0, "magnetic_order": "none"}, "notes_on_the_results": {"notes": ["When HSE06 is made self-consistent with spin–orbit coupling, there is still no gap.", "The remaining notes are on the crystal's structure and ground state.", "Another structure of this formula, one built by analogy with a form of PtBiSb, in space group P2_13, lies 36 meV per atom below the crystal."]}, "run_times": {"this_property": ["HSE06 single point with band energies (6 atoms, 108 k-points, bands at 9 k-points): 15 s on 16 vCPUs (AMD EPYC).", "r²SCAN+SOC single point with band energies (6 atoms, 245 k-points, with a search for the band edges over many further k-points): 13 s on 16 vCPUs (Intel Xeon).", "HSE06+SOC single point with band energies (6 atoms, 108 k-points, bands at 3 k-points): 81 s on 16 vCPUs (AMD EPYC).", "r²SCAN single point, 2 runs (6 atoms): 5 s (64 k-points) and 12 s (576 k-points) on 4 vCPUs (Intel Xeon).", "r²SCAN single point with band energies (6 atoms, 294 k-points, bands at 157 k-points): 15 s on 4 vCPUs (Intel Xeon).", "Together these used 31 vCPU-minutes."]}}